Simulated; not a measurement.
{"formula": "Ca6In5", "space_group": "Immm", "property": "relaxed structure and formation energy", "method": {"name": "r²SCAN", "program": "dft", "known_error": "On alloys and other crystals with few anions or none in our tests, it missed measured formation enthalpies by 0.05 eV per atom and volumes by 1.5% on average. Its competing phases and elements may have used any of our builds. Put on one zero, their energies agreed within 0.13 meV per atom in nine of ten, but about one magnetic run in fifty ended in another state."}, "notes": ["A learned potential took the relaxation's first steps, and DFT finished it. No distortion of lower symmetry was looked for, except any that an order of spins or orbitals brings, so the crystal may be unstable against one.", "The hull is built from a list of measured and predicted phases of these elements, in the same method. Most of those were relaxed by a learned potential and then loosely by DFT, which in a few left the potential's cell as it was.", "The states at the Fermi level are averaged over about 0.1 eV.", "A label such as Ca1 counts that element's sites, in the structure's order.", "The formation energy is relative to fcc Ca and tetragonal In.", "Our list of phases has no other structure of this formula, so none was compared."], "values": {"formation_energy_eV_per_atom": -0.516, "energy_above_hull_meV_per_atom": 37, "cohesive_energy_eV_per_atom": 2.74, "band_gap_eV": 0.0, "states_at_fermi_level_per_eV_per_atom": 0.52, "unenhanced_sommerfeld_coefficient_mJ_per_K2_per_mol_of_atoms": 1.23, "density_g_per_cm3": 4.03, "volume_Å3_per_atom": 30.49, "magnetic_order": "none", "dimensions_of_bonding": 3, "is_polar": false, "nearest_neighbours_Å": {"Ca–In": 3.27}, "neighbours": {"Ca1": "6 In (2 at 3.32, 2 at 3.37 and 2 at 3.39 Å) and 6 Ca (4 at 3.74, 1 at 3.83 and 1 at 3.94 Å)", "Ca2": "7 In (1 at 3.27, 3 at 3.30 and 3 at 3.32 Å) and 6 Ca at 3.74 to 3.94 Å", "In1": "8 Ca (4 at 3.27 and 4 at 3.32 Å) [cube]", "In2": "8 Ca (2 at 3.30, 4 at 3.32 and 2 at 3.39 Å) and 2 In at 3.68 Å", "In3": "8 Ca (4 at 3.30, 2 at 3.32 and 2 at 3.37 Å) and 2 In at 3.68 Å"}, "lowest_mixture_of_other_formulas": [{"formula": "CaIn", "space_group": "I4/mmm", "share_of_atoms": 0.727, "formation_energy_eV_per_atom": -0.586, "structure_is_from": "the Materials Project"}, {"formula": "Ca2In", "space_group": "Pnma", "share_of_atoms": 0.273, "formation_energy_eV_per_atom": -0.468, "structure_is_from": "the Materials Project"}], "energy_above_that_mixture_meV_per_atom": 37}, "structure": {"cell": {"a": 5.349, "b": 7.775, "c": 16.131}, "sites": [["Ca", "4g", 0, 0.2535, 0], ["Ca", "8l", 0, 0.2469, 0.3379], ["In", "2b", 0, 0.5, 0.5], ["In", "4i", 0, 0, 0.1712], ["In", "4j", 0.5, 0, 0.3282]], "relaxed_in": "r²SCAN", "before_relaxation": {"source": "a calculated one from the Alexandria database", "space_group": "Immm", "cell": {"a": 5.384, "b": 7.779, "c": 16.172}, "sites": [["Ca", "4g", 0, 0.2551, 0], ["Ca", "8l", 0, 0.2452, 0.3389], ["In", "2b", 0, 0.5, 0.5], ["In", "4i", 0, 0, 0.1714], ["In", "4j", 0.5, 0, 0.3272]]}}, "notes_on_the_results": {"notes": ["The relaxed crystal is itself among the listed phases, one from Alexandria.", "No lower state came from starting with parallel or opposed spins. The first, coarse run had moments, which died in the relaxation."]}, "run_times": {"relaxation_and_ground_state": ["The learned potential PET-MAD, first guess at the structure, which DFT may not use (11 atoms): 13 s on 4 vCPUs (AMD EPYC).", "r²SCAN single point, 8 runs (11 atoms): from 11 s (128 k-points, light settings) to 35 s (120 k-points, spin-polarised, light settings) on 4 vCPUs (AMD EPYC), summing to 3.1 min.", "r²SCAN single point, 3 runs (22 atoms, spin-polarised, light settings): from 16 s (60 k-points) to 19 s (64 k-points) on 16 vCPUs (AMD EPYC), summing to 51 s.", "r²SCAN relaxation, 3 runs (11 atoms, 6 steps): from 17 s (243 k-points) to 26 s (135 k-points, spin-polarised) on 16 vCPUs (AMD EPYC), summing to 67 s.", "r²SCAN single point with band energies (11 atoms, 135 k-points, bands at 110 k-points): 16 s on 16 vCPUs (AMD EPYC).", "Together these used 49 vCPU-minutes."]}}